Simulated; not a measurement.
{"material": "amorphous SiO₂/largely crystalline HfO₂ with an oxide layer of In", "family": "dipole layers between amorphous silica and largely crystalline hafnia", "design": {"dopant": "In", "codopant": null, "share": 50}, "added_cations_1e14_per_cm2": {"In": 7.26}, "method": "Learned potentials made this structure. NEP89 quenched the two films, and PET-MAD relaxed them, and then, with every mass set to 25 u, melted the middle of the stack at 5000 K, held it at 3200 K for 4.5 ps, cooled it to 1400 K in 9 ps and then to 100 K, and relaxed it. r²SCAN at 500 eV (PAW, Γ point, dipole correction) then relaxed it for up to 12 steps, towards 0.12 eV/Å. Atoms tagged 0 stayed where the potentials put them, and those tagged 2 moved as one body. The undoped stacks' and crystalline oxides' values were calculated beforehand in the DFT code, with the same PAW files. A threshold shift is the vacuum step of a blank, which is the same stack with a layer of HfO₂, less this stack's.", "check_against_measurements": "This method missed its check: for six elements, differences between mean shifts were 0.32 V off, where 0.25 was allowed and predicting no change gives 0.44. That supports a large change's direction, and not its size. The other quantities are unchecked. No measured shift was compared for In.", "limits": "There is no silicon channel, gate metal or fixed charge, and the layer was put at the interface by hand. The potentials have no explicit long-range electrostatics. PET-MAD's energies favour large dipoles more than r²SCAN's do, so it probably exaggerates differences between layers. The slab's free faces can set its gap. The melt's height is fixed by an assumed volume for each oxide, which the added thickness mostly repeats.", "note": "This is one small glass. Its step scatters from glass to glass by 0.6 to 1.2 V, depending on the layer, so only the mean of many is a prediction. A state's shares are as the DFT code divides it among the atoms, and another division would give other shares.", "zero_of_the_shifts": "The blank only adds HfO₂ to HfO₂, which should shift nothing, yet its vacuum step lies 0.26 ± 0.05 V from that of the stack with no layer, for an unknown cause. So the zero of these shifts is unsure by about that much, and those from the blank were mostly more negative than the measured ones. This layer's mean shift is negative from the blank and positive from the stack with no layer, so the calculation doesn't show which way it moves a threshold.", "threshold_shift_of_all_cells_V": {"mean": -0.026, "standard_error": 0.066, "cells": 124, "mean_from_the_stack_with_no_layer": 0.25}, "r2SCAN": {"vacuum_step_hafnia_less_silica_eV": -1.697, "slab_gap_eV": 3.435, "highest_filled_state_shares": {"O": 0.94, "Si": 0.0, "Hf": 0.04, "In": 0.01}, "lowest_empty_state_shares": {"O": 0.57, "Si": 0.04, "Hf": 0.04, "In": 0.35}, "threshold_shift_V": -0.209, "largest_force_left_eV_per_angstrom": 0.077, "dopants": {"In": {"effective_coordination_number": 4.62, "oxygen_bond_angstrom": 2.109, "share_of_its_oxygens_on_Si": 0.41, "share_of_its_oxygens_on_Hf": 0.59}}, "Si_O_Si_bridges": 43, "oxygens_on_one_Si": 10, "O_O_bonds": 0}, "structure_from_the_learned_potentials": {"cell_angstrom": [10.5, 10.5, 29.0], "elements": "O O O O O Si O Si O O O O Si O Si O Si O Si O O O O Si O Si Si Si O Si O O O Si O Si Si O Si Si O O Si O O Si O Si O O O O O O O Si Si O O O O Si O O O O O O Si O O Si O Hf O O O O Hf Hf O O Hf O O Hf O O Hf O Hf O O O O O Hf O Hf O O O O O O O Hf O O O Hf Hf Hf O O Hf O Hf Hf O O O Hf Hf Hf O O O O O O Hf Hf Hf O O Hf O O O O O O Hf In O O In O In O O In O O O O O In In In O O In", "tags": "00010111010101100110000000010110111000000010110111001100010111111011110112222121121122112121222212112222122121122112121222111122211211121111121211111111111111111111", "positions_angstrom": [[1.98, 3.914, 7.923], [7.871, 2.614, 8.041], [5.545, 5.747, 6.545], [1.747, 7.196, 10.166], [4.013, 0.08, 5.965], [2.142, 1.02, 12.096], [5.132, 2.503, 10.525], [0.866, 6.263, 11.169], [9.98, 6.447, 5.163], [9.692, 4.035, 14.391], [4.756, 4.007, 8.313], [6.506, 0.907, 12.131], [0.583, 4.335, 8.653], [6.119, 8.755, 10.498], [3.205, 7.792, 10.389], [0.914, 9.46, 8.903], [7.845, 2.907, 6.426], [7.264, 5.315, 14.81], [2.128, 10.389, 9.472], [8.814, 4.104, 5.905], [8.344, 1.584, 5.591], [6.611, 7.559, 8.222], [1.002, 4.284, 5.51], [5.262, 9.753, 6.581], [1.362, 9.98, 6.389], [8.335, 0.04, 6.113], [10.143, 5.045, 6.004], [8.081, 0.657, 11.721], [5.351, 8.254, 5.958], [7.564, 5.149, 11.028], [8.994, 0.998, 13.05], [2.798, 0.661, 8.217], [10.316, 7.205, 11.947], [7.19, 8.156, 11.573], [1.685, 2.382, 12.8], [9.176, 7.733, 5.802], [5.084, 4.227, 6.743], [10.095, 8.07, 7.098], [2.203, 3.553, 6.335], [0.196, 9.522, 7.454], [6.27, 3.27, 6.175], [4.989, 9.603, 8.168], [5.091, 1.807, 12.018], [9.394, 0.018, 7.368], [8.514, 1.53, 10.419], [4.883, 4.017, 9.959], [2.123, 1.965, 6.03], [3.414, 5.612, 12.14], [8.318, 9.476, 11.589], [6.066, 4.997, 10.463], [6.756, 10.362, 6.452], [8.835, 9.25, 5.184], [3.792, 7.174, 11.769], [4.233, 7.354, 9.219], [10.26, 2.956, 8.826], [2.582, 0.539, 6.617], [6.294, 7.138, 6.675], [3.123, 9.405, 10.295], [7.734, 7.048, 5.994], [4.143, 5.414, 13.589], [7.829, 4.454, 12.473], [8.134, 4.149, 14.051], [7.314, 2.836, 14.62], [3.648, 4.631, 10.849], [1.616, 0.965, 10.558], [10.331, 5.324, 7.606], [8.429, 4.224, 10.033], [0.524, 5.049, 10.123], [8.754, 2.785, 9.38], [4.971, 2.847, 13.2], [3.7, 4.014, 5.927], [5.502, 8.355, 9.07], [3.649, 7.756, 18.027], [1.831, 7.376, 22.309], [5.329, 0.692, 23.837], [0.081, 1.006, 22.01], [5.328, 3.5, 23.774], [5.639, 4.548, 19.057], [8.832, 2.125, 22.304], [9.791, 9.009, 16.372], [8.531, 9.944, 19.315], [1.829, 0.693, 23.832], [3.741, 3.462, 19.585], [0.051, 2.34, 18.099], [5.332, 8.753, 23.783], [5.332, 7.377, 22.313], [5.422, 9.637, 18.726], [1.813, 2.652, 20.119], [3.582, 10.041, 23.408], [1.835, 7.717, 20.083], [0.083, 10.043, 23.406], [1.311, 1.336, 15.752], [3.58, 1.007, 22.016], [8.831, 5.94, 23.834], [5.326, 5.939, 23.836], [7.085, 8.785, 21.831], [10.449, 3.57, 19.69], [0.081, 6.259, 22.014], [6.998, 8.593, 19.697], [5.608, 7.542, 16.229], [1.829, 5.939, 23.83], [3.58, 6.26, 22.014], [1.827, 3.5, 23.769], [7.08, 6.26, 22.021], [1.804, 5.608, 12.351], [3.574, 3.529, 21.819], [0.078, 4.789, 23.399], [2.034, 6.248, 16.243], [0.08, 8.78, 21.828], [3.303, 5.335, 18.918], [5.118, 6.172, 18.0], [3.577, 4.79, 23.4], [5.33, 2.125, 22.307], [8.892, 2.182, 20.183], [3.742, 8.772, 14.955], [7.082, 10.043, 23.412], [5.204, 7.621, 20.27], [1.83, 2.124, 22.301], [4.849, 9.433, 16.641], [1.834, 8.751, 23.778], [8.83, 3.501, 23.773], [0.076, 3.531, 21.816], [1.852, 1.163, 17.952], [1.853, 6.503, 18.121], [0.158, 9.029, 19.648], [2.048, 10.27, 19.59], [7.079, 3.534, 21.821], [7.081, 1.01, 22.023], [8.832, 8.752, 23.786], [7.28, 2.16, 18.032], [8.609, 9.074, 14.508], [7.079, 4.79, 23.405], [7.038, 3.26, 19.628], [3.618, 8.936, 19.694], [8.954, 7.625, 20.164], [8.836, 0.694, 23.834], [8.904, 1.101, 18.212], [8.58, 4.573, 19.351], [0.441, 5.223, 18.716], [0.147, 10.248, 17.947], [8.816, 0.36, 16.346], [3.59, 8.783, 21.827], [0.163, 7.809, 18.033], [8.832, 7.379, 22.314], [3.662, 6.722, 15.147], [0.645, 8.76, 14.999], [1.452, 10.25, 12.923], [0.385, 2.453, 14.312], [4.751, 5.096, 16.336], [8.978, 6.329, 18.366], [6.936, 7.008, 18.498], [3.34, 2.441, 17.992], [10.169, 8.935, 13.036], [6.59, 7.892, 13.014], [3.772, 0.846, 12.134], [8.699, 7.332, 16.504], [7.836, 6.757, 10.997], [3.057, 10.328, 17.002], [7.274, 7.415, 14.903], [7.601, 0.702, 14.682], [2.218, 10.11, 14.956], [5.939, 0.079, 15.605], [5.296, 2.282, 20.243], [5.435, 4.016, 14.752]]}, "structure_after_r2SCAN": {"cell_angstrom": [10.5, 10.5, 29.0], "elements": "O O O O O Si O Si O O O O Si O Si O Si O Si O O O O Si O Si Si Si O Si O O O Si O Si Si O Si Si O O Si O O Si O Si O O O O O O O Si Si O O O O Si O O O O O O Si O O Si O Hf O O O O Hf Hf O O Hf O O Hf O O Hf O Hf O O O O O Hf O Hf O O O O O O O Hf O O O Hf Hf Hf O O Hf O Hf Hf O O O Hf Hf Hf O O O O O O Hf Hf Hf O O Hf O O O O O O Hf In O O In O In O O In O O O O O In In In O O In", "tags": "00010111010101100110000000010110111000000010110111001100010111111011110112222121121122112121222212112222122121122112121222111122211211121111121211111111111111111111", "positions_angstrom": [[1.98, 3.914, 7.923], [7.871, 2.614, 8.041], [5.545, 5.747, 6.545], [1.742, 7.171, 10.128], [4.013, 0.08, 5.965], [2.173, 1.062, 11.994], [5.25, 2.547, 10.534], [0.866, 6.248, 11.145], [9.98, 6.447, 5.163], [9.722, 4.072, 14.233], [4.756, 4.007, 8.313], [6.562, 0.906, 12.126], [0.583, 4.335, 8.653], [6.104, 8.802, 10.463], [3.191, 7.782, 10.352], [0.914, 9.46, 8.903], [7.845, 2.907, 6.426], [7.299, 5.332, 14.782], [2.126, 10.387, 9.454], [8.814, 4.104, 5.905], [8.344, 1.584, 5.591], [6.611, 7.559, 8.222], [1.002, 4.284, 5.51], [5.262, 9.753, 6.581], [1.362, 9.98, 6.389], [8.335, 0.04, 6.113], [10.143, 5.045, 6.004], [8.123, 0.664, 11.632], [5.351, 8.254, 5.958], [7.557, 5.222, 10.942], [9.081, 1.028, 12.919], [2.798, 0.661, 8.217], [10.306, 7.185, 11.906], [7.217, 8.183, 11.471], [1.74, 2.412, 12.723], [9.176, 7.733, 5.802], [5.084, 4.227, 6.743], [10.095, 8.07, 7.098], [2.203, 3.553, 6.335], [0.196, 9.522, 7.454], [6.27, 3.27, 6.175], [4.989, 9.603, 8.168], [5.126, 1.794, 11.989], [9.394, 0.018, 7.368], [8.511, 1.541, 10.345], [4.911, 4.032, 9.939], [2.123, 1.965, 6.03], [3.42, 5.584, 12.072], [8.346, 9.497, 11.478], [6.047, 5.081, 10.407], [6.756, 10.362, 6.452], [8.835, 9.25, 5.184], [3.789, 7.153, 11.72], [4.224, 7.354, 9.187], [10.26, 2.956, 8.826], [2.582, 0.539, 6.617], [6.294, 7.138, 6.675], [3.098, 9.394, 10.288], [7.734, 7.048, 5.994], [4.206, 5.364, 13.476], [7.796, 4.576, 12.404], [8.155, 4.21, 13.954], [7.352, 2.873, 14.471], [3.64, 4.589, 10.799], [1.615, 1.018, 10.475], [10.331, 5.324, 7.606], [8.412, 4.252, 9.986], [0.522, 5.023, 10.125], [8.754, 2.815, 9.355], [4.944, 2.729, 13.247], [3.7, 4.014, 5.927], [5.493, 8.353, 9.052], [3.603, 7.843, 17.753], [1.82, 7.445, 22.01], [5.318, 0.762, 23.538], [0.07, 1.075, 21.712], [5.316, 3.569, 23.476], [5.614, 4.627, 18.843], [8.821, 2.195, 22.005], [9.801, 9.099, 16.167], [8.466, 10.008, 18.946], [1.818, 0.762, 23.533], [3.738, 3.54, 19.295], [0.03, 2.454, 17.788], [5.321, 8.822, 23.484], [5.321, 7.446, 22.015], [5.41, 9.703, 18.474], [1.798, 2.692, 19.81], [3.571, 10.111, 23.11], [1.835, 7.797, 19.815], [0.071, 10.113, 23.108], [1.304, 1.362, 15.556], [3.569, 1.076, 21.718], [8.82, 6.01, 23.535], [5.315, 6.008, 23.538], [7.074, 8.854, 21.533], [10.437, 3.637, 19.398], [0.069, 6.328, 21.716], [6.993, 8.672, 19.415], [5.614, 7.607, 16.053], [1.818, 6.009, 23.531], [3.569, 6.329, 21.715], [1.816, 3.569, 23.471], [7.069, 6.33, 21.723], [1.819, 5.603, 12.317], [3.563, 3.599, 21.521], [0.067, 4.858, 23.1], [2.027, 6.283, 15.988], [0.069, 8.849, 21.53], [3.279, 5.422, 18.705], [5.112, 6.287, 17.842], [3.566, 4.859, 23.102], [5.318, 2.195, 22.009], [8.883, 2.235, 19.882], [3.745, 8.798, 14.739], [7.071, 10.112, 23.114], [5.173, 7.66, 19.96], [1.818, 2.194, 22.002], [4.835, 9.488, 16.413], [1.823, 8.82, 23.479], [8.818, 3.571, 23.474], [0.064, 3.6, 21.517], [1.837, 1.274, 17.701], [1.845, 6.568, 17.852], [0.181, 9.115, 19.385], [2.041, 10.353, 19.348], [7.068, 3.603, 21.523], [7.07, 1.08, 21.724], [8.821, 8.821, 23.487], [7.286, 2.294, 17.703], [8.608, 9.117, 14.338], [7.068, 4.86, 23.107], [7.018, 3.33, 19.336], [3.594, 9.025, 19.417], [8.961, 7.715, 19.886], [8.824, 0.763, 23.535], [8.89, 1.206, 17.916], [8.57, 4.644, 19.129], [0.415, 5.306, 18.462], [0.139, 10.361, 17.733], [8.878, 0.482, 16.056], [3.578, 8.853, 21.528], [0.205, 7.91, 17.774], [8.821, 7.448, 22.015], [3.703, 6.748, 14.964], [0.673, 8.803, 14.84], [1.459, 10.277, 12.768], [0.292, 2.403, 14.111], [4.747, 5.166, 16.2], [8.986, 6.39, 18.132], [6.956, 7.063, 18.268], [3.325, 2.563, 17.681], [10.192, 8.955, 12.91], [6.613, 7.875, 12.897], [3.799, 0.844, 11.998], [8.733, 7.409, 16.314], [7.869, 6.816, 10.849], [3.062, 10.4, 16.805], [7.296, 7.432, 14.77], [7.574, 0.75, 14.474], [2.242, 10.157, 14.767], [5.923, 0.146, 15.4], [5.287, 2.331, 19.944], [5.466, 4.007, 14.694]]}, "run_times": ["melt and quench of 2 cells with the learned potential PET-MAD, 64 runs (164 atoms): 2,241 to 4,167 s each on 4 vCPUs (AMD EPYC, Intel Xeon).", "r²SCAN relaxation, 127 runs (164 atoms): 98 to 1,196 s each on 16 vCPUs (AMD EPYC, Intel Xeon).", "HSE06 single point, 4 runs (164 atoms): 420 to 508 s each on 16 vCPUs (AMD EPYC)."]}